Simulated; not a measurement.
{"formula": "C13H10BrNO", "space_group": "P-1", "property": "band gap", "method": {"name": "HSE06, without phonons or spin–orbit coupling, but for the values that name the coupling", "program": "dft", "known_error": ""}, "notes": ["HSE06's band edges were sought on its k-mesh, at points where the ground state's bands lie at or near their edges, and where its own levels pointed to a narrower gap. So a place that symmetry doesn't fix is usually taken from those bands, and is only rough.", "Coordinates of k are in the reciprocal axes of the conventional cell."], "structure": {"cell": {"a": 5.361, "b": 7.397, "c": 13.789, "alpha": 104.55, "beta": 100.84, "gamma": 90.07}, "sites": [["C", "2i", 0.0203, 0.4236, 0.1582], ["C", "2i", 0.0762, 0.5, 0.6728], ["C", "2i", 0.1394, 0.5929, 0.7755], ["C", "2i", 0.1498, 0.6102, 0.3652], ["C", "2i", 0.2043, 0.9861, 0.6582], ["C", "2i", 0.2047, 0.0901, 0.7572], ["C", "2i", 0.2454, 0.533, 0.1964], ["C", "2i", 0.3126, 0.6259, 0.2993], ["C", "2i", 0.3788, 0.018, 0.1868], ["C", "2i", 0.3804, 0.1193, 0.2864], ["C", "2i", 0.4119, 0.881, 0.6357], ["C", "2i", 0.4123, 0.0852, 0.8334], ["C", "2i", 0.4253, 0.7715, 0.5303], ["H", "2i", 0.0315, 0.6467, 0.9224], ["H", "2i", 0.0394, 0.7237, 0.5012], ["H", "2i", 0.0416, 0.9911, 0.599], ["H", "2i", 0.0464, 0.1745, 0.7745], ["H", "2i", 0.2044, 0.5076, 0.6217], ["H", "2i", 0.2183, 0.0201, 0.1263], ["H", "2i", 0.2203, 0.2015, 0.3042], ["H", "2i", 0.315, 0.6782, 0.8035], ["H", "2i", 0.3707, 0.5492, 0.1456], ["H", "2i", 0.4862, 0.7122, 0.3279], ["O", "2i", 0.3694, 0.26, 0.497], ["N", "2i", 0.1955, 0.7096, 0.4686], ["Br", "2i", 0.4075, 0.2271, 0.9684]], "relaxed_in": "r²SCAN+rVV10", "starting_structure": "a measured one from the Crystallography Open Database"}, "values": {"band_gap_eV": 3.99, "gap_type": "indirect, but nearly direct", "valence_top_at": "Γ", "conduction_bottom_at": "near k = (0.44, 0.13, −0.22)", "least_direct_gap_eV": 4.01, "least_direct_gap_at": "Γ", "band_gap_with_spin_orbit_eV": 3.99}, "ground_state": {"method": "r²SCAN+rVV10", "program": "dft", "energy_above_hull_meV_per_atom": 227, "band_gap_eV": 3.25, "magnetic_order": "none"}, "notes_on_the_results": {"notes": ["Spin–orbit coupling doesn't change the gap in r²SCAN on this structure, and so is taken not to change HSE06's."]}, "run_times": {"this_property": ["HSE06 single point with band energies (52 atoms, 12 k-points, bands at 6 k-points): 58 s on 16 vCPUs (Intel Xeon).", "r²SCAN single point, 2 runs (52 atoms): 8 s (24 k-points) and 16 s (96 k-points) on 16 vCPUs (AMD EPYC).", "r²SCAN single point with band energies, 3 runs (52 atoms, 24 k-points): from 10 s (bands at 37 k-points) to 18 s (bands at 110 k-points) on 16 vCPUs, summing to 42 s.", "r²SCAN+SOC single point with band energies (52 atoms, 24 k-points, with a search for the band edges over many further k-points): 20 s on 16 vCPUs (AMD EPYC).", "Together these used 38 vCPU-minutes.", "Of these, the runs added for a study of the band edges with spin–orbit coupling (methods run: r²SCAN, r²SCAN+SOC) used 23 vCPU-minutes.", "A calculation may also rest on runs that weren't added for it."]}}